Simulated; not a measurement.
{"formula": "MgVNi2", "space_group": "P4/mmm", "property": "altermagnetism and spin splitting", "method": {"name": "r²SCAN", "program": "dft", "known_error": "Its classing of a given order agreed with a second analysis for all 137 antiferromagnets in our tests, so it is as sure as the calculated order and structure."}, "notes": ["In the calculated order, spins are opposed in all of the V–V pairs at 2.94 Å and in none at 4.15 Å. The real crystal's pattern can be another."], "caution": "The crystal's structure or ground state is in some doubt; see the notes after the results.", "values": {"is_altermagnet": false, "largest_spin_moment_within_a_sphere_μB": 0.61}, "structure": {"cell": {"a": 2.937, "c": 6.171}, "sites": [["Mg", "1a", 0, 0, 0], ["V", "1b", 0, 0, 0.5], ["Ni", "2h", 0.5, 0.5, 0.2958]], "relaxed_in": "r²SCAN", "starting_structure": "a calculated one from the Alexandria database"}, "ground_state": {"method": "r²SCAN", "program": "dft", "energy_above_hull_meV_per_atom": 72, "magnetic_order": "antiferromagnetic"}, "notes_on_the_results": {"notes": ["It isn't an altermagnet, since a translation takes one spin's atoms to the other's, which makes the two spins' bands the same at every k-point. None of the orders that were searched is one.", "The remaining notes are on the crystal's structure and ground state.", "Only some starts reach its moments, and DFT often gives such a metal moments that the real one lacks, so this one's may not be real."]}}